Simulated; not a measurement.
{"formula": "Ir2HfAl", "space_group": "I4/mmm", "property": "plasma frequency and Fermi velocity", "method": {"name": "r²SCAN", "program": "The DFT code and BoltzTraP2 26.3.1", "known_error": "In our tests on 28 metals, its plasma frequencies missed the measured ones by 13% in the median and were mostly too high, most of all in the magnets Fe and FeSn, at 1.7 and 2.6 times the measured."}, "notes": ["BoltzTraP2 interpolated the bands from 301 irreducible k-points. The sums over the Fermi surface are at 300 K, without spin–orbit coupling. The plasma frequency is Drude's, unscreened. All electrons are taken to have one mean free path λ, which isn't calculated. Correlations that make electrons heavier are left out."], "caution": "Some of these results are doubtful; see the notes after them.", "values": {"plasma_frequency_eV": 5.31, "rms_fermi_velocity_1e5_m_per_s": 9.62, "resistivity_times_mean_free_path_1e-16_ohm_m2": 16.8, "lowest_plasma_frequency_eV": 1.34, "highest_plasma_frequency_eV": 9.0, "resistivity_times_mean_free_path_along_best_axis_1e-16_ohm_m2": 5.87, "resistivity_times_mean_free_path_along_worst_axis_1e-16_ohm_m2": 250}, "structure": {"cell": {"a": 4.226, "c": 6.963}, "sites": [["Ir", "4d", 0, 0.5, 0.25], ["Hf", "2a", 0, 0, 0], ["Al", "2b", 0, 0, 0.5]], "relaxed_in": "r²SCAN", "starting_structure": "a calculated one from the Open Quantum Materials Database"}, "ground_state": {"method": "r²SCAN", "program": "dft", "energy_above_hull_meV_per_atom": 0, "magnetic_order": "none"}, "notes_on_the_results": {"notes": ["The plasma frequency is 1.34 eV in the ab plane and 9.00 along c, with a root mean square of 5.31. On their own k-mesh, these sums have 0.18 states per eV and atom at the Fermi level.", "The resistivity times λ is 250 × 10⁻¹⁶ Ω m² in the ab plane and 5.87 along c, with a harmonic mean of 16.8.", "Its free electrons move almost only along one direction. Such a metal often opens a gap by a Peierls distortion, which needs a larger cell or less symmetry than the relaxation allows."]}, "run_times": {"this_property": ["r²SCAN single point with band energies, 3 runs (4 atoms, 9×9×9 k-mesh): from 10 s (bands at 114 k-points) to 13 s (bands at 301 k-points) on 4 vCPUs (AMD EPYC), summing to 33 s.", "BoltzTraP2, band interpolation and Boltzmann transport, 2 runs (4 atoms, 3 bands): 8 s (114 irreducible k-points) and 9 s (301 irreducible k-points) on 4 vCPUs (AMD EPYC).", "Together these used 3.3 vCPU-minutes."]}}